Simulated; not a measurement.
{"material": "amorphous SiO₂/largely crystalline HfO₂ with an oxide layer of 75% V and 25% Ge", "family": "dipole layers between amorphous silica and largely crystalline hafnia", "design": {"dopant": "Ge", "codopant": "V", "share": 75}, "added_cations_1e14_per_cm2": {"Ge": 1.81, "V": 5.44}, "method": "Learned potentials made this structure. NEP89 quenched the two films, and PET-MAD relaxed them, and then, with every mass set to 25 u, melted the middle of the stack at 5000 K, held it at 3200 K for 4.5 ps, cooled it to 1400 K in 9 ps and then to 100 K, and relaxed it. r²SCAN at 500 eV (PAW, Γ point, dipole correction) then relaxed it for up to 12 steps, towards 0.12 eV/Å. Atoms tagged 0 stayed where the potentials put them, and those tagged 2 moved as one body. The undoped stacks' and crystalline oxides' values were calculated beforehand in the DFT code, with the same PAW files. A threshold shift is the vacuum step of a blank, which is the same stack with a layer of HfO₂, less this stack's.", "check_against_measurements": "This method missed its check: for six elements, differences between mean shifts were 0.32 V off, where 0.25 was allowed and predicting no change gives 0.44. That supports a large change's direction, and not its size. The other quantities are unchecked. No measured shift was compared for Ge. No measured shift was compared for V.", "limits": "There is no silicon channel, gate metal or fixed charge, and the layer was put at the interface by hand. The potentials have no explicit long-range electrostatics. PET-MAD's energies favour large dipoles more than r²SCAN's do, so it probably exaggerates differences between layers. The slab's free faces can set its gap. The melt's height is fixed by an assumed volume for each oxide, which the added thickness mostly repeats.", "note": "This is one small glass. Its step scatters from glass to glass by 0.6 to 1.2 V, depending on the layer, so only the mean of many is a prediction. A state's shares are as the DFT code divides it among the atoms, and another division would give other shares.", "zero_of_the_shifts": "The blank only adds HfO₂ to HfO₂, which should shift nothing, yet its vacuum step lies 0.26 ± 0.05 V from that of the stack with no layer, for an unknown cause. So the zero of these shifts is unsure by about that much, and those from the blank were mostly more negative than the measured ones.", "threshold_shift_of_all_cells_V": {"mean": -0.283, "standard_error": 0.065, "cells": 126, "mean_from_the_stack_with_no_layer": -0.012}, "r2SCAN": {"vacuum_step_hafnia_less_silica_eV": -1.883, "slab_gap_eV": 2.211, "highest_filled_state_shares": {"O": 0.96, "Si": 0.0, "Hf": 0.03, "Ge": 0.0, "V": 0.01}, "lowest_empty_state_shares": {"O": 0.26, "Si": 0.0, "Hf": 0.05, "Ge": 0.0, "V": 0.69}, "threshold_shift_V": 0.917, "largest_force_left_eV_per_angstrom": 0.117, "dopants": {"Ge": {"effective_coordination_number": 3.95, "oxygen_bond_angstrom": 1.743, "share_of_its_oxygens_on_Si": 0.5, "share_of_its_oxygens_on_Hf": 0.25}, "V": {"effective_coordination_number": 3.74, "oxygen_bond_angstrom": 1.719, "share_of_its_oxygens_on_Si": 0.21, "share_of_its_oxygens_on_Hf": 0.58}}, "Si_O_Si_bridges": 42, "oxygens_on_one_Si": 12, "O_O_bonds": 0}, "HSE06_on_that_structure": {"vacuum_step_hafnia_less_silica_eV": -2.016, "slab_gap_eV": 3.346}, "structure_from_the_learned_potentials": {"cell_angstrom": [10.5, 10.5, 30.0], "elements": "O Si Si Si O O O Si O O O O O O O Si O O Si Si O O Si O O Si O O Si O Si O Si O Si O O O Si O O O O O Si Si O O O Si O O O O Si O O Si O O O O O Si O Si O Si Si Si O O O O Hf O O O Hf Hf O Hf O Hf Hf O O Hf O O O O Hf O O O O Hf Hf O O O Hf O O Hf O O O O Hf O Hf Hf O O Hf Hf Hf O O O O O O O O O Hf O O Hf Hf Hf Hf O O O O Hf O O O O O O O O O O Ge V O O O V O Ge O V V O V O O O O O V O O", "tags": "000101011001010100111011011100010111100000010000100101010111101011000101121212111112222212121112122222221121222112121211212212111121221211222111111111111111111111111111111", "positions_angstrom": [[7.743, 0.365, 5.649], [9.655, 6.299, 8.267], [7.18, 1.645, 6.524], [8.888, 6.52, 11.357], [1.966, 5.513, 5.851], [2.414, 3.347, 9.749], [10.245, 7.582, 7.482], [2.32, 9.627, 10.377], [5.717, 1.088, 14.016], [6.762, 8.245, 5.454], [7.498, 1.3, 8.102], [0.312, 2.311, 10.92], [8.402, 5.485, 7.617], [4.374, 9.186, 13.809], [0.429, 5.288, 8.189], [5.784, 9.972, 14.039], [3.124, 0.401, 6.875], [3.268, 7.054, 7.613], [0.911, 7.987, 14.458], [9.723, 1.919, 12.051], [7.769, 5.451, 11.953], [9.973, 4.476, 5.897], [4.618, 7.539, 10.899], [4.366, 6.918, 12.355], [5.882, 6.712, 7.442], [7.948, 4.128, 12.949], [6.133, 8.014, 10.73], [7.334, 10.151, 10.2], [1.796, 0.036, 7.745], [5.55, 1.588, 6.324], [4.544, 6.226, 8.2], [3.62, 8.81, 10.854], [3.195, 3.532, 8.292], [9.156, 6.51, 9.77], [6.0, 2.46, 14.834], [6.3, 9.503, 15.503], [6.694, 3.568, 13.841], [1.057, 1.199, 8.64], [6.973, 10.341, 8.651], [4.412, 6.795, 5.315], [4.245, 4.676, 7.817], [9.366, 8.758, 5.463], [4.045, 2.17, 8.4], [9.293, 0.351, 11.906], [7.913, 9.271, 6.043], [8.308, 4.665, 6.22], [7.144, 5.593, 5.416], [2.264, 9.379, 8.791], [0.894, 9.024, 10.912], [2.872, 6.86, 6.035], [5.365, 10.351, 8.293], [4.469, 6.391, 9.786], [7.734, 9.245, 7.692], [2.077, 7.962, 13.303], [6.051, 6.814, 5.83], [8.449, 2.917, 11.976], [7.751, 3.126, 6.194], [7.208, 9.026, 11.369], [8.527, 8.106, 11.608], [1.154, 10.48, 13.004], [10.087, 8.578, 13.72], [1.903, 3.441, 7.28], [10.295, 6.182, 12.082], [0.908, 4.65, 6.757], [6.955, 7.476, 21.098], [3.654, 7.757, 13.536], [0.64, 10.018, 6.774], [0.274, 8.526, 6.283], [4.538, 0.976, 7.442], [1.599, 1.941, 10.013], [1.712, 7.989, 5.645], [3.902, 5.252, 17.186], [3.664, 3.634, 20.733], [2.268, 5.809, 22.864], [5.346, 2.283, 20.254], [10.241, 2.314, 22.657], [5.19, 6.251, 19.353], [2.269, 9.31, 22.867], [2.098, 2.372, 20.446], [0.731, 1.81, 17.583], [1.156, 2.831, 15.92], [4.008, 5.674, 20.833], [5.908, 6.694, 16.743], [3.734, 9.308, 24.264], [6.399, 0.565, 23.162], [7.514, 2.316, 22.865], [4.986, 5.814, 22.68], [6.399, 7.563, 23.163], [3.941, 8.357, 17.117], [5.029, 0.562, 24.637], [10.338, 2.094, 13.541], [7.845, 4.065, 24.681], [7.464, 9.378, 20.354], [9.739, 5.908, 19.633], [6.105, 4.292, 21.01], [7.511, 9.315, 22.867], [9.824, 5.881, 17.068], [3.734, 2.308, 24.264], [8.991, 2.313, 24.245], [10.284, 7.564, 24.612], [7.843, 0.566, 24.68], [10.24, 5.813, 22.657], [3.733, 5.808, 24.262], [4.986, 9.314, 22.681], [0.855, 7.537, 21.06], [2.102, 9.326, 17.477], [2.586, 7.558, 24.681], [7.493, 10.349, 18.136], [2.586, 4.059, 24.68], [5.03, 7.56, 24.637], [1.155, 0.559, 23.145], [7.36, 5.246, 18.5], [0.27, 9.446, 20.109], [1.154, 4.058, 23.142], [7.496, 2.3, 19.363], [2.586, 0.558, 24.685], [6.368, 8.701, 17.278], [8.991, 5.812, 24.245], [7.653, 5.562, 20.5], [0.125, 2.499, 19.416], [10.285, 4.06, 24.613], [3.742, 7.587, 21.156], [10.282, 0.563, 24.613], [5.03, 4.062, 24.638], [6.243, 0.506, 21.046], [4.987, 2.315, 22.681], [9.158, 1.793, 17.326], [5.663, 9.006, 19.273], [9.21, 2.245, 20.726], [0.58, 7.957, 18.199], [2.269, 2.307, 22.866], [3.94, 2.273, 17.248], [1.154, 7.56, 23.142], [8.99, 9.313, 24.245], [4.138, 9.432, 20.56], [7.513, 5.814, 22.866], [8.674, 4.08, 21.194], [5.202, 1.288, 18.361], [7.844, 7.563, 24.679], [6.399, 4.064, 23.163], [10.24, 9.313, 22.657], [6.888, 2.079, 16.194], [9.065, 8.388, 19.754], [2.603, 0.721, 16.955], [1.081, 0.655, 21.074], [2.483, 0.728, 10.694], [9.082, 4.568, 14.036], [2.452, 9.3, 19.525], [5.179, 3.671, 18.486], [0.561, 6.463, 14.859], [0.075, 5.374, 13.609], [5.668, 5.268, 18.074], [1.401, 8.806, 15.722], [6.753, 9.586, 12.801], [0.476, 10.458, 18.302], [0.727, 5.85, 20.519], [2.661, 1.95, 13.786], [4.13, 6.759, 16.396], [3.694, 1.044, 20.554], [9.576, 7.092, 18.044], [0.024, 9.627, 12.346], [2.385, 2.748, 18.477], [7.568, 1.525, 17.746], [8.993, 0.232, 20.639], [1.448, 4.319, 13.406], [3.752, 6.694, 14.748], [1.043, 4.136, 21.122], [2.16, 5.824, 19.678], [1.356, 2.736, 14.189], [4.638, 2.967, 15.525], [8.162, 7.916, 17.355]]}, "structure_after_r2SCAN": {"cell_angstrom": [10.5, 10.5, 30.0], "elements": "O Si Si Si O O O Si O O O O O O O Si O O Si Si O O Si O O Si O O Si O Si O Si O Si O O O Si O O O O O Si Si O O O Si O O O O Si O O Si O O O O O Si O Si O Si Si Si O O O O Hf O O O Hf Hf O Hf O Hf Hf O O Hf O O O O Hf O O O O Hf Hf O O O Hf O O Hf O O O O Hf O Hf Hf O O Hf Hf Hf O O O O O O O O O Hf O O Hf Hf Hf Hf O O O O Hf O O O O O O O O O O Ge V O O O V O Ge O V V O V O O O O O V O O", "tags": "000101011001010100111011011100010111100000010000100101010111101011000101121212111112222212121112122222221121222112121211212212111121221211222111111111111111111111111111111", "positions_angstrom": [[7.743, 0.365, 5.649], [9.655, 6.299, 8.267], [7.18, 1.645, 6.524], [9.091, 6.655, 11.403], [1.966, 5.513, 5.851], [2.441, 3.38, 9.744], [10.245, 7.582, 7.482], [2.422, 9.662, 10.369], [6.115, 1.252, 14.192], [6.762, 8.245, 5.454], [7.498, 1.3, 8.102], [0.416, 2.369, 10.931], [8.402, 5.485, 7.617], [4.722, 9.361, 13.932], [0.429, 5.288, 8.189], [6.146, 10.132, 14.143], [3.124, 0.401, 6.875], [3.268, 7.054, 7.613], [1.214, 8.233, 14.663], [9.956, 2.078, 12.188], [8.002, 5.615, 12.09], [9.973, 4.476, 5.897], [4.734, 7.602, 10.928], [4.501, 7.061, 12.427], [5.882, 6.712, 7.442], [8.234, 4.328, 13.1], [6.266, 8.057, 10.833], [7.405, 10.194, 10.194], [1.796, 0.036, 7.745], [5.55, 1.588, 6.324], [4.544, 6.226, 8.2], [3.751, 8.878, 10.819], [3.195, 3.532, 8.292], [9.244, 6.527, 9.804], [6.371, 2.635, 15.0], [6.726, 9.648, 15.588], [7.016, 3.777, 14.034], [1.057, 1.199, 8.64], [6.973, 10.341, 8.651], [4.412, 6.795, 5.315], [4.245, 4.676, 7.817], [9.366, 8.758, 5.463], [4.045, 2.17, 8.4], [9.5, 0.51, 12.136], [7.913, 9.271, 6.043], [8.308, 4.665, 6.22], [7.144, 5.593, 5.416], [2.264, 9.379, 8.791], [1.042, 9.108, 11.052], [2.872, 6.86, 6.035], [5.365, 10.351, 8.293], [4.552, 6.466, 9.794], [7.734, 9.245, 7.692], [2.397, 8.184, 13.539], [6.051, 6.814, 5.83], [8.697, 3.089, 12.156], [7.751, 3.126, 6.194], [7.354, 9.104, 11.4], [8.706, 8.23, 11.634], [1.455, 10.703, 13.046], [10.394, 8.838, 13.918], [1.903, 3.441, 7.28], [10.519, 6.385, 12.135], [0.908, 4.65, 6.757], [7.502, 7.807, 21.303], [3.979, 7.938, 13.678], [0.64, 10.018, 6.774], [0.274, 8.526, 6.283], [4.538, 0.976, 7.442], [1.652, 1.958, 9.988], [1.712, 7.989, 5.645], [4.411, 5.56, 17.41], [4.195, 3.966, 20.919], [2.826, 6.142, 23.074], [5.884, 2.606, 20.479], [10.799, 2.647, 22.867], [5.752, 6.512, 19.61], [2.827, 9.642, 23.076], [2.628, 2.7, 20.636], [1.213, 2.139, 17.766], [1.534, 3.051, 16.029], [4.51, 6.019, 21.06], [6.39, 6.992, 16.952], [4.292, 9.641, 24.474], [6.957, 0.898, 23.372], [8.072, 2.649, 23.074], [5.544, 6.147, 22.89], [6.957, 7.896, 23.372], [4.395, 8.646, 17.265], [5.587, 0.895, 24.846], [10.711, 2.351, 13.6], [8.403, 4.398, 24.891], [8.0, 9.698, 20.535], [10.258, 6.26, 19.859], [6.662, 4.581, 21.238], [8.069, 9.648, 23.077], [10.406, 6.23, 17.317], [4.292, 2.641, 24.474], [9.549, 2.646, 24.455], [10.842, 7.897, 24.821], [8.401, 0.899, 24.89], [10.798, 6.146, 22.867], [4.291, 6.141, 24.472], [5.544, 9.647, 22.891], [1.388, 7.877, 21.279], [2.574, 9.625, 17.626], [3.144, 7.891, 24.89], [8.0, 10.664, 18.285], [3.144, 4.391, 24.89], [5.588, 7.893, 24.847], [1.713, 0.892, 23.355], [7.884, 5.556, 18.691], [0.811, 9.792, 20.3], [1.712, 4.391, 23.352], [8.003, 2.612, 19.57], [3.144, 0.891, 24.895], [6.873, 9.001, 17.428], [9.549, 6.145, 24.454], [8.163, 5.878, 20.693], [0.631, 2.826, 19.625], [10.843, 4.393, 24.823], [4.256, 7.933, 21.359], [10.84, 0.896, 24.822], [5.588, 4.395, 24.848], [6.788, 0.827, 21.254], [5.545, 2.648, 22.891], [9.614, 2.151, 17.52], [6.188, 9.305, 19.444], [9.715, 2.577, 20.925], [1.12, 8.287, 18.461], [2.827, 2.64, 23.076], [4.448, 2.537, 17.469], [1.712, 7.892, 23.352], [9.548, 9.646, 24.454], [4.668, 9.764, 20.727], [8.071, 6.147, 23.075], [9.222, 4.422, 21.388], [5.722, 1.584, 18.603], [8.402, 7.896, 24.889], [6.957, 4.397, 23.373], [10.798, 9.646, 22.867], [7.288, 2.283, 16.36], [9.614, 8.725, 19.958], [3.097, 1.015, 17.133], [1.627, 0.981, 21.282], [2.584, 0.769, 10.631], [9.392, 4.796, 14.148], [3.002, 9.652, 19.671], [5.717, 3.97, 18.645], [0.802, 6.705, 14.982], [0.349, 5.646, 13.691], [6.191, 5.576, 18.27], [1.725, 9.033, 15.94], [7.005, 9.736, 12.834], [0.972, 10.791, 18.486], [1.239, 6.185, 20.756], [3.007, 2.262, 13.823], [4.616, 7.042, 16.561], [4.225, 1.374, 20.783], [10.107, 7.438, 18.278], [0.284, 9.822, 12.496], [2.89, 3.042, 18.662], [8.032, 1.842, 17.93], [9.526, 0.556, 20.835], [1.75, 4.62, 13.528], [4.22, 6.917, 14.916], [1.582, 4.467, 21.334], [2.664, 6.158, 19.905], [1.705, 3.016, 14.281], [5.014, 3.151, 15.688], [8.654, 8.215, 17.594]]}, "run_times": ["melt and quench of 2 cells with the learned potential PET-MAD, 64 runs (171 atoms): 2,425 to 5,981 s each on 4 vCPUs (AMD EPYC, Intel Xeon).", "r²SCAN relaxation, 128 runs (171 atoms): 120 to 1,253 s each on 16 vCPUs (AMD EPYC, Intel Xeon).", "HSE06 single point, 4 runs (171 atoms): 640 to 1,909 s each on 16 vCPUs (AMD EPYC, Intel Xeon)."]}